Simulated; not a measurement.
{"formula": "In2SnO5", "space_group": "Cmcm", "property": "point defect", "of": {"defect": "Al on Sn's site"}, "method": {"name": "r²SCAN supercell at one k-point, searched from several starting structures in PBEsol, relaxed in VASP, given its energies by single points in our DFT code, corrected for its size, and set against HSE06's band edges", "program": "VASP 6.6.1 for the supercells' structures, with our DFT code for their energies, our DFT code for the band edges and the permittivity, and pydefect 0.10.1 for the correction", "known_error": "Twenty-four acceptors' levels were 0.26 eV from measured ones on average, and mostly too deep, and localised holes were up to 0.8 eV too deep; formation energies were 0.5 eV off for Schottky and Frenkel pairs, nearly all in halides, and a like calculation of neutral oxygen vacancies was 0.8 eV off. All those tests but the oxygen vacancies' had VASP's energies for the supercells, and not our DFT code's. The cells weren't relaxed again in our DFT code, which would usually change the energies only slightly. A capture's relaxation and emission peak are more sensitive to that."}, "notes": ["Charges from +3 to −1 were calculated, in a supercell of 80 atoms whose images lie 10.5 Å apart. There, at one mean-value k-point, away from Γ, VASP relaxed 16 defect structures with PBEsol, and then, with r²SCAN, the best at each charge that the defect held. A relaxation stops, often at its first step in the second functional, once it is predicted to gain under 4 meV more in the first or 8 meV in the second, and that gain is counted. One that runs out of steps may have up to 50 meV left. The size correction (after Kumagai and Oba) uses a static permittivity of 8.4 to 12.8 by axis.", "The remaining notes are on the crystal's structure and ground state.", "The gap of an oxide of Zn, Cd, In or tetravalent Sn in r²SCAN is often half the real one."], "caution": "Some of these results are doubtful; see the notes after them.", "structure": {"cell": {"a": 4.019, "b": 10.726, "c": 10.5}, "sites": [["Sn", "4c", 0, 0.182, 0.25], ["In", "8f", 0, 0.1379, 0.5668], ["O", "4c", 0, 0.7451, 0.25], ["O", "8f", 0, 0.0503, 0.1158], ["O", "8f", 0, 0.2995, 0.0866]], "relaxed_in": "r²SCAN", "starting_structure": "a guess, made by putting other elements into a known structure and scaling its cell"}, "values": {"host_band_gap_eV": 2.92, "stable_charges": [1, 0, -1], "further_charges_may_be_stable": true, "transition_levels": [{"charges": "+1/0", "above_valence_band_eV": null, "below_conduction_band_eV": null}, {"charges": "0/-1", "above_valence_band_eV": 1.38, "below_conduction_band_eV": 1.54, "kind": "hole localised at the defect"}], "formation_energy_with_fermi_level_at_valence_band_top_eV": {"+1": null, "0": 2.17, "-1": 3.55}, "formation_energy_with_fermi_level_in_mid_gap_eV": null, "growth_for_these_energies": {"favours_the_defect": "most", "chemical_potentials_from_elements_at_0_K_eV": {"Al": -6.62, "Sn": -3.41}, "in_equilibrium_with": ["the phases into which the crystal would decompose, in its place", "O₂ gas at 1000 K and 1 bar", "solid SnO₂ from the Materials Project", "solid Al₂O₃ from the Materials Project"]}, "unpaired_electrons": {"+1": null, "0": 1, "-1": 0}, "capture_of_a_carrier": {"charge_before": 0, "captures": "electron", "zero_phonon_line_eV": 1.54, "relaxation_energy_eV": 0.98, "mean_phonon_energy_meV": 60, "huang_rhys_factor": 16.5, "classical_barrier_to_nonradiative_capture_eV": 0.08, "emission_peak_if_radiative_eV": null, "emission_width_at_300_K_eV": null}}, "ground_state": {"method": "r²SCAN", "program": "our DFT code", "energy_above_hull_meV_per_atom": 58, "magnetic_order": "none"}, "notes_on_the_results": {"notes": ["Aligned by the mean electrostatic potential, HSE06's valence-band top lies 0.70 eV below r²SCAN's, and its conduction-band bottom 0.23 eV above r²SCAN's, whose gap is 2.00 eV with the supercell's settings. These values leave out spin–orbit coupling, which hardly changes the ground state's gap. Unless it is said below, a deep level stays put while those edges move, so its depth changes by that edge's shift.", "The formation energies and levels are from single points in our DFT code with r²SCAN, at the same k-point, on the structures that VASP relaxed: the perfect cell's and the defect's at charges of +2, +1, 0 and −1, and also as the trapped hole distorts it. The elements' energies are our DFT code's too, as the chemical potentials are. The structures, the spins, the orbitals that decide which states count and the relaxation that follows a capture are VASP's. So are r²SCAN's own gap and band edges above, and the energy by which the perfect crystal traps a carrier, which therefore compares only roughly with the energies here.", "At the level (0/−1) the hole is localised on a pair of O that were 2.62 Å apart. Its energy is taken from the orbital that it empties, in the distorted cell with that orbital filled, since r²SCAN would spread it out, and moves with the valence-band top from r²SCAN to HSE06.", "At a charge of −1, it has 6 O at 1.85 to 2.07 Å, where Sn had 6 O at 1.99 to 2.13 Å. At a charge of +1, it has 6 O at 1.90 to 1.96 Å, where Sn had 6 O at 1.99 to 2.13 Å, and two O have formed a bond of 1.54 Å. At a charge of +2, with one unpaired electron and 95% of the atoms' spin on two O, it has 6 O at 1.86 to 2.07 Å, where Sn had 6 O at 1.99 to 2.13 Å, and lies 0.4 Å off the site, and 2 O atoms have moved 0.7 to 0.8 Å off their sites, and two O have formed a bond of 1.33 Å. At a charge of 0 the defect has the localised hole. It is shared by two O, which close from 2.62 to 2.38 Å and hold 43% and 27% of its orbital.", "These energies put the crystal 58 meV per atom above its competing phases of other formulas, so it is taken as level with them, which narrows the chemical potentials' range or fixes them.", "At a charge of 0 the defect can capture an electron from the conduction-band bottom, which frees 1.54 eV. The atoms then move, by 1.8 amu^½ Å in mass-weighted distance, and give 0.98 eV to phonons, so the emission peaks at 0.56 eV. Of that relaxation, 0.27 eV is the correction for the cell's size, mostly for the ions' polarisation beyond it. The motion and its forces are only those within the cell. By the forces that set off that motion, the phonons' mean energy is 60 meV, and so the Huang–Rhys factor is 16. That makes the band 0.57 eV wide at half its height in the cold, and 0.63 eV at 300 K. The two states' parabolas cross 0.08 eV up, which is the classical barrier to capture without light. Any error in HSE06's gap passes into these energies. Stiff modes rule the phonons' mean energy, so the Huang–Rhys factor is a lower bound. By these energies so much of what the capture frees goes to phonons that it would hardly give light, so its peak and width are only for information. In our tests in GaN, this method's emission peaks were 0.15 to 0.9 eV too low.", "At a charge of +2 the last hole lies on the host, is repelled by the defect, and is bound by less than the valence-band top moves from r²SCAN to HSE06, so that charge isn't counted. By this method a hole also traps itself in the perfect crystal, by 0.49 eV, so no more than the rest of its depth binds it to the defect. Whether a charge more positive than +1 is stable isn't known, since that turns on an energy that this method can't give.", "O₂ is taken as no richer than at 1000 K and 1 bar, and all else is at 0 K. No growth is in equilibrium with so unstable a crystal. Its own atoms' chemical potentials are on average 0.06 eV higher than those that are used, and one element's may be many times that, which would shift the formation energies, but not the levels.", "The charge 0 is stable by only 0.04 eV, which is within this method's error, so it may not be stable at all. This Al has no valence electron left to give once the defect's charge is −1, so at +1 the further holes are on the host's atoms. Only the nearest neighbours are listed, so longer bonds may be left out. HSE06 often makes so wide a gap too narrow, by a few tenths of an eV or, in the widest, by over 2 eV, so levels may lie further from one edge or both than is given, and one just inside the true gap may be missed. The edges' error also passes into the formation energies of charged states, and of those with a shallow or localised carrier.", "With two or more holes, this defect may have a lower structure than the search found, since two O atoms can then bond, and not every pair was tried. So the values that this is likeliest to change aren't given, and the others are for the structures that were found."]}, "run_times": {"this_property": ["Our DFT code, r²SCAN single point (16 atoms, 48 k-points): 8 s on 4 vCPUs (AMD EPYC).", "Our DFT code, HSE06 single point with band energies (16 atoms, 81 k-points, bands at 3 k-points): 2.0 min on 16 vCPUs (AMD EPYC).", "Our DFT code, r²SCAN single point with band energies (16 atoms, 96 k-points, bands at 4 k-points): 9 s on 4 vCPUs (AMD EPYC).", "Our DFT code, r²SCAN DFPT Γ-point phonons, permittivity and Born charges with their ground state (16 atoms, 80 k-points, further k-points of its own for the field's response): 72 s on 16 vCPUs (AMD EPYC).", "pydefect, finite-size charge corrections, 28 runs: 2 to 4 s each on 4 vCPUs (AMD EPYC), summing to 80 s.", "Our DFT code, r²SCAN single point, 6 runs (80 atoms, 1 k-point): from 40 s to 75 s (spin-polarised, charged cell) on 4 vCPUs (Intel Xeon), summing to 5.3 min.", "Our DFT code, r²SCAN single point with band energies (16 atoms, 96 k-points, bands at 15 k-points): 22 s on 4 vCPUs (Intel Xeon).", "Its runs, timed or not, include those on the perfect crystal, and any on an element, but not those behind its hull of competing phases."]}}